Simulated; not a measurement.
{"formula": "LiGaCl3", "space_group": "Pnma", "property": "effective masses", "method": {"name": "r²SCAN without spin–orbit coupling or phonons, as the bare bands' conductivity masses, averaged over each edge's carriers at 300 K", "program": "The DFT code and BoltzTraP2 26.3.1", "known_error": "We have no test on bands as narrow as its holes', whose masses depend strongly on the functional, and whose real carriers often hop as small polarons, while in our tests the electrons' masses of 12 semiconductors were 8% off HSE06's."}, "notes": ["A carrier's mass is the harmonic mean over directions.", "The distance to the next band is the least at one k-point, among the states within 0.1 eV of the edge.", "Coordinates of k are in the reciprocal axes of the conventional cell.", "The remaining notes are on the crystal's structure and ground state.", "The gap of a halide in r²SCAN is typically 25 to 35% too narrow, by our tests."], "structure": {"cell": {"a": 15.115, "b": 9.711, "c": 6.147}, "sites": [["Li", "8d", 0.1309, 0.0109, 0.1154], ["Ga", "4c", 0.0062, 0.25, 0.5484], ["Ga", "4c", 0.358, 0.25, 0.0857], ["Cl", "4c", 0.1122, 0.25, 0.2922], ["Cl", "4c", 0.3437, 0.25, 0.448], ["Cl", "8d", 0.0324, 0.0666, 0.7649], ["Cl", "8d", 0.2205, 0.5719, 0.4524]], "relaxed_in": "r²SCAN", "starting_structure": "a measured one from the Crystallography Open Database"}, "values": {"electron_mass_mₑ": 2.5, "electron_masses_by_direction_mₑ": {"along b": 1.7, "along c": 1.8, "along a": 17}, "electron_density_of_states_mass_mₑ": 3.4, "effective_density_of_conduction_states_at_300_K_per_cm3": 1.6e+20, "conduction_bottom_at": "near k = (0, 0, 0.47)", "distance_to_the_next_conduction_band_eV": 0.0, "hole_mass_mₑ": 3.5, "hole_masses_by_direction_mₑ": {"along a": 1.6, "along c": 6.9, "along b": 14}, "hole_density_of_states_mass_mₑ": 3.8, "effective_density_of_valence_states_at_300_K_per_cm3": 1.9e+20, "valence_top_at": "Γ", "distance_to_the_next_valence_band_eV": 0.0}, "ground_state": {"method": "r²SCAN", "program": "dft", "energy_above_hull_meV_per_atom": 0, "magnetic_order": "none"}, "run_times": {"this_property": ["r²SCAN single point with band energies, 6 runs (40 atoms, 12 k-points): from 16 s (bands at 18 k-points) to 2.1 min (bands at 320 k-points) on 16 vCPUs (AMD EPYC), summing to 7.3 min.", "r²SCAN single point with band energies (40 atoms, 12 k-points, bands at 1 k-point): 23 s on 4 vCPUs (AMD EPYC).", "BoltzTraP2, band interpolation and Boltzmann transport (40 atoms, 8 bands, 412 irreducible k-points): 6 s on 4 vCPUs (Intel Xeon).", "Together these used 2.0 vCPU-hours."]}}